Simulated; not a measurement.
{"formula": "Hf3ZrO8", "space_group": "P1", "property": "vacancy", "of": {"defect": "Hf vacancy", "site": ["Hf", "1a", 0.5346, 0.5004, 0.9356], "charge": 0}, "method": {"name": "r²SCAN supercell, relaxed in a fixed cell", "program": "dft", "known_error": "In 25 pure metals the vacancy's energy was 0.3 eV from the measured one on average and up to 1.1 eV off, and five vacancies other than O's in compounds with a gap were 0.2 to 1.1 eV too low; no alloy or metallic compound was checked, and of magnetic compounds only two oxides, whose O vacancies were 0.3 and 0.9 eV too high."}, "notes": ["Those differ slightly, which adds to the error of any difference between the runs, and can by itself fail a check.", "It is in a supercell of 96 atoms that repeats every 10.5 Å.", "In the compound the chemical potential of Hf is at most its element's, and wherever it is lower, the vacancy costs less by as much.", "Only the neutral defect was calculated, though in a crystal with a gap a charged one may cost less.", "An element's sites are numbered in the order in which the structure lists them.", "The values leave out spin–orbit coupling.", "The remaining notes are on the crystal's structure and ground state.", "The gap in r²SCAN is typically 20 to 30% too narrow, by our tests."], "caution": "Some of these results are doubtful; see the notes after them.", "structure": {"cell": {"a": 5.041, "b": 5.069, "c": 5.256, "alpha": 90.09, "beta": 90.01, "gamma": 90.15}, "sites": [["Hf", "1a", 0, 0, 0], ["Hf", "1a", 0, 0.5007, 0.4353], ["Hf", "1a", 0.5346, 0.5004, 0.9356], ["Zr", "1a", 0.5329, 0.0008, 0.4989], ["O", "1a", 0.1954, 0.1417, 0.3358], ["O", "1a", 0.2008, 0.6429, 0.1035], ["O", "1a", 0.3369, 0.1406, 0.8374], ["O", "1a", 0.3373, 0.6371, 0.6027], ["O", "1a", 0.7301, 0.2514, 0.1981], ["O", "1a", 0.7312, 0.7498, 0.2353], ["O", "1a", 0.8069, 0.2504, 0.7001], ["O", "1a", 0.8076, 0.7491, 0.7367]], "relaxed_in": "r²SCAN", "starting_structure": "an ordered model of a disordered alloy, made by putting other elements into a structure from the Materials Project or the Crystallography Open Database and relaxing it with the learned potential PET-OMat"}, "values": {"formation_energy_with_its_atom_put_in_its_element_eV": 15.96, "the_same_with_no_atom_moved_eV": 18.75, "element_as": "hcp Hf (space group P6_3/mmc)", "change_of_net_moment_muB": 2.0}, "ground_state": {"method": "r²SCAN", "program": "dft", "energy_above_hull_meV_per_atom": 20, "magnetic_order": "none"}, "notes_on_the_results": {"notes": ["Of the sites that DFT relaxed, the cheapest is Hf3.", "Relaxing moves the nearest atoms: 7 O by between 0.46 Å inwards and 0.62 Å outwards. That counts only the distance from the site, and the whole move is up to 1.08 Å. The distances that shorten by 0.4 Å or more, to under 3.6 Å, are 1 O–O from 2.72 to 1.33 Å, 1 Hf–O from 3.44 to 2.65 Å, 1 Hf–O from 3.72 to 2.95 Å, 1 O–Zr from 4.02 to 3.28 Å, 1 O–O from 2.83 to 2.26 Å, 1 O–O from 2.97 to 2.54 Å and 4 more, which may include new bonds.", "The crystal's gap in r²SCAN is 4.65 eV, and the vacancy leaves 2.0 empty states in it, about 1.2 eV above the valence band.", "Many real oxides, nitrides and halides trap a hole on one or two anions beside a cation's vacancy, and a functional without exact exchange tends to spread it. So such a vacancy's empty levels may lie much deeper in the gap, and nothing here shows that it is a shallow acceptor.", "A learned potential (PET-OMat) gave DFT its first guesses. It also pushed the atoms around this vacancy to look for other minima, and the lowest that it reached in that way led DFT to the form that counts. Such a search can miss a still lower one. 18 further starting structures for DFT had a new bond or two between the vacancy's anions. Those gave no clearly lower form. Also relaxed: Hf2 from a pushed guess, 0.01 eV higher (its largest move is O's 1.12 Å and its shortest new contact is O–O at 1.33 Å); Hf3 from a starting structure with bonded anions, 0.03 eV higher (its largest move is O's 1.55 Å and its shortest new contact is O–O at 1.25 Å); Hf1 from a pushed guess, 0.04 eV higher (its largest move is O's 1.07 Å and its shortest new contact is O–O at 1.33 Å); Hf1 from a starting structure with bonded anions, 0.14 eV higher; Hf2 from a starting structure with bonded anions, 1.03 eV higher; Hf1 from a starting structure with bonded anions, 1.08 eV higher; Hf1 from the undistorted crystal, 1.26 eV higher; Hf3 from the undistorted crystal, 1.29 eV higher; Hf3 from a starting structure with bonded anions, 1.31 eV higher; Hf2 from the undistorted crystal, 1.33 eV higher; Hf3 from a starting structure with bonded anions, 1.45 eV higher; Hf2 from a starting structure with bonded anions, 1.49 eV higher; and 9 more."]}, "run_times": {"this_property": ["The learned potential PET-OMat, relaxations of a supercell with a vacancy (95 atoms, 3 defect positions): 2.5 min on 16 vCPUs (Intel Xeon).", "r²SCAN relaxation in a fixed cell, 40 runs (8 k-points): from 72 s (96 atoms, 5 steps) to 9.4 min (95 atoms, spin-polarised, 15 steps) on 16 vCPUs (AMD EPYC), summing to 2.5 h.", "r²SCAN single point, 73 runs: from 9 s (12 atoms, 216 k-points) to 6.2 min (95 atoms, 3×3×3 k-mesh, spin-polarised) on 16 vCPUs (AMD EPYC), summing to 2.4 h.", "r²SCAN single point (12 atoms, 64 k-points): 12 s on 4 vCPUs (AMD EPYC).", "r²SCAN single point (95 atoms, 8 k-points, spin-polarised): 6.5 min on 16 vCPUs (AMD EPYC).", "Together these used 81 vCPU-hours.", "Its runs, timed or not, include those on the perfect crystal, but not any shared ones behind its element's energy."]}}